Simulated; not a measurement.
{"formula": "ZrRhIn2", "space_group": "Cmcm", "property": "plasma frequency and Fermi velocity", "method": {"name": "r²SCAN", "program": "The DFT code and BoltzTraP2 26.3.1", "known_error": "In our tests on 28 metals, its plasma frequencies missed the measured ones by 13% in the median and were mostly too high, most of all in the magnets Fe and FeSn, at 1.7 and 2.6 times the measured."}, "notes": ["BoltzTraP2 interpolated the bands from 551 irreducible k-points. The sums over the Fermi surface are at 300 K, without spin–orbit coupling. The plasma frequency is Drude's, unscreened. All electrons are taken to have one mean free path λ, which isn't calculated. Correlations that make electrons heavier are left out."], "structure": {"cell": {"a": 3.618, "b": 10.498, "c": 8.456}, "sites": [["Zr", "4c", 0, 0.0633, 0.25], ["Rh", "4c", 0, 0.7511, 0.25], ["In", "8f", 0, 0.3639, 0.0477]], "relaxed_in": "r²SCAN", "starting_structure": "a calculated one from the Alexandria database"}, "values": {"plasma_frequency_eV": 3.26, "rms_fermi_velocity_1e5_m_per_s": 5.55, "resistivity_times_mean_free_path_1e-16_ohm_m2": 27.7, "lowest_plasma_frequency_eV": 2.12, "highest_plasma_frequency_eV": 4.13, "resistivity_times_mean_free_path_along_best_axis_1e-16_ohm_m2": 18.1, "resistivity_times_mean_free_path_along_worst_axis_1e-16_ohm_m2": 50.5}, "ground_state": {"method": "r²SCAN", "program": "dft", "energy_above_hull_meV_per_atom": 76, "magnetic_order": "none"}, "notes_on_the_results": {"notes": ["The plasma frequency is 4.13 eV along a, 3.22 along b and 2.12 along c, with a root mean square of 3.26. On their own k-mesh, these sums have 0.27 states per eV and atom at the Fermi level.", "The resistivity times λ is 18.1 × 10⁻¹⁶ Ω m² along a, 30.2 along b and 50.5 along c, with a harmonic mean of 27.7."]}, "run_times": {"this_property": ["r²SCAN single point with band energies (8 atoms, 288 k-points, bands at 88 k-points): 22 s on 4 vCPUs (Intel Xeon).", "r²SCAN single point with band energies, 4 runs (8 atoms, 288 k-points): from 9 s (bands at 238 k-points) to 20 s (bands at 320 k-points) on 16 vCPUs (Intel Xeon), summing to 61 s.", "BoltzTraP2, band interpolation and Boltzmann transport, 3 runs (8 atoms, 6 bands): from 4 s (88 irreducible k-points) to 5 s (551 irreducible k-points) on 4 vCPUs (AMD EPYC), summing to 14 s.", "Together these used 19 vCPU-minutes."]}}